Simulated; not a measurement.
{"formula": "Sn2TaNbS4", "space_group": "P-6m2", "property": "surface energy and work function", "of": {"face": "(1 0 -1 1)", "terminations": ["Nb, with Sn at 0.24 Å and S at 0.70 Å beneath it as cut", "Ta, with S at 0.70 Å beneath it as cut"]}, "method": {"name": "r²SCAN on a slab", "program": "dft", "known_error": "In our r²SCAN tests, work functions were 0.2 eV too low on average and up to 0.7 (37 faces of 16 crystals), and five elements' mean surface energies within 21% of measurement; compounds' are untested."}, "notes": ["The surface stress is rough: in our test on one face of a metal, it went from 0.8 to 1.9 N/m with the mesh and the thickness.", "The cut isn't flat, but goes round some atoms.", "The slab's two sides differ, so its energy and stress are their means, and any pair of numbers is in the order of the terminations.", "The slab is bare and stoichiometric. A learned potential (PET-OMat) chose its cut and starting positions, from which r²SCAN relaxed it, with its middle held. A reconstruction may have been missed, and no other thickness was tried.", "The values leave out spin–orbit coupling."], "structure": {"cell": {"a": 3.337, "c": 17.469}, "sites": [["Sn", "2g", 0, 0, 0.2515], ["Ta", "1c", "1/3", "2/3", 0], ["Nb", "1f", "2/3", "1/3", 0.5], ["S", "2g", 0, 0, 0.0885], ["S", "2g", 0, 0, 0.4111]], "relaxed_in": "r²SCAN", "starting_structure": "a calculated one from the Open Quantum Materials Database", "slab": {"atoms": 32, "thickness_A": 11.4, "surface_cell": {"a": 3.34, "b": 17.78, "gamma": 84.6}}}, "values": {"mean_surface_energy_J_per_m2": 0.98, "work_function_eV": [3.87, 4.17], "mean_tensile_surface_stress_averaged_over_directions_N_per_m": 0.5, "outer_atoms_move_out_from_slab_middle_A": [{"Nb": -0.27}, {"Ta": -0.36}]}, "ground_state": {"method": "r²SCAN", "program": "dft", "energy_above_hull_meV_per_atom": 1, "magnetic_order": "none"}, "notes_on_the_results": {"notes": ["The cut breaks 3.4 Nb–Nb (3.34 Å), 3.4 Nb–S (2.47 Å), 3.4 Ta–S (2.47 Å), 3.4 Ta–Ta (3.34 Å) and 1.7 Sn–S (2.85 Å) bonds per nm², besides 6.8 Sn–Sn (3.34 Å) contacts, for the two new faces together.", "Another cut of this face gives 0.91 J/m², as the mean of its two sides."]}, "run_times": {"this_property": ["The learned potential PET-OMat, first guess at the structure, which DFT may not use (8 atoms): 6 s on 4 vCPUs (Intel Xeon).", "The learned potential PET-OMat, screening and relaxations of candidate slabs, 3 runs (at most 112 atoms): from 55 s (1 face) to 5.6 min (13 faces) on 16 vCPUs (AMD EPYC), summing to 8.2 min.", "r²SCAN relaxation in a fixed cell (8 atoms, 121 k-points, cell with vacuum, 4 steps): 20 s on 4 vCPUs (Intel Xeon).", "r²SCAN relaxation in a fixed cell, 3 runs (cell with vacuum): from 70 s (32 atoms, 33 k-points, 6 steps) to 4.0 min (64 atoms, 18 k-points, 7 steps) on 16 vCPUs (Intel Xeon), summing to 7.6 min.", "r²SCAN single point, 4 runs (8 atoms): from 19 s (289 k-points, cell with vacuum) to 3.1 min (1,564 k-points) on 4 vCPUs (Intel Xeon), summing to 6.0 min.", "r²SCAN single point, 4 runs: from 65 s (32 atoms, 68 k-points, cell with vacuum) to 3.6 min (64 atoms, 36 k-points, cell with vacuum) on 16 vCPUs (Intel Xeon), summing to 9.3 min.", "Together these used 7.1 vCPU-hours.", "These runs were for 4 cuts of its faces together."]}}